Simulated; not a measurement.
{"formula": "C3H14F2N2O13S2U2", "space_group": "P2_1", "property": "relaxed structure and formation energy", "method": {"name": "r²SCAN+rVV10", "program": "dft", "known_error": "On molecular and organic crystals with hydrogen in our tests, none with a Hubbard U, it put 14 formation energies 0.1 eV per atom below their measured enthalpies, and made volumes 5% too small, on average. Its competing phases and elements may have used any of our builds. Put on one zero, their energies agreed within 0.13 meV per atom in nine of ten, but about one magnetic run in fifty ended in another state."}, "notes": ["DFT took every step of the relaxation. No distortion of lower symmetry was looked for, except any that an order of spins or orbitals brings, so the crystal may be unstable against one.", "The values with spin–orbit coupling rest on a further run, with no atom moved. All the others leave it out. With Pa to Cm we haven't tested the coupling's effect on the formation energy against measurement, and it can differ much between functionals and between programs.", "The hull is built from a list of measured and predicted phases of these elements, in the same method. Most of those were relaxed by a learned potential and then loosely by DFT, which in a few left the potential's cell as it was.", "In our tests the cohesive energies of Th to Cm missed by up to 1 eV per atom.", "The formation energy leaves out zero-point energy, which matters with so much hydrogen, and in our tests those of compounds rich in N–H bonds lay 0.06 to 0.19 eV per atom below their measured enthalpies.", "An organic compound can lie far above the hull and still keep, since its bonds change only over high barriers.", "The groups are judged by their atoms' distances, and leave out bonds to metals.", "A label such as N1 counts that element's sites, in the structure's order.", "Our list of phases has no other structure of this formula, so none was compared.", "Uranium has no stable isotope, so this crystal is radioactive.", "Where empty 5f levels set the gap, that in r²SCAN+rVV10 can be far narrower than a hybrid functional's, and we haven't tested it against measurement.", "With spin–orbit coupling a gap in r²SCAN+rVV10 is usually too narrow, so it needn't be nearer the real one than the gap without."], "caution": "Some of these results are doubtful; see the notes after them.", "structure": {"cell": {"a": 6.757, "b": 8.027, "c": 14.348, "beta": 96.06}, "sites": [["N", "2a", 0.1223, -0.0025, 0.2348], ["N", "2a", 0.2493, 0.9655, 0.7551], ["H", "2a", 0.0488, 0.4243, 0.6598], ["H", "2a", 0.0833, 0.2198, 0.8412], ["H", "2a", 0.0818, 0.6706, 0.2588], ["H", "2a", 0.1452, 0.8876, 0.7202], ["H", "2a", 0.1303, 0.115, 0.2635], ["H", "2a", 0.1163, 1.0058, 0.1632], ["H", "2a", 0.1875, 0.4784, 0.767], ["H", "2a", 0.2024, 0.1386, 0.6459], ["H", "2a", 0.2349, 0.9576, 0.825], ["H", "2a", 0.2493, 0.9345, 0.2592], ["H", "2a", 0.2601, 0.3737, 0.2112], ["H", "2a", 0.3701, 0.2025, 0.7421], ["H", "2a", 0.3926, 0.9222, 0.7466], ["H", "2a", 0.311, 0.4429, 0.312], ["U", "2a", 0.3855, 0.7104, 0.4883], ["U", "2a", 0.4025, 0.7758, 0.0195], ["C", "2a", 0.061, 0.2294, 0.7648], ["C", "2a", 0.0568, 0.411, 0.7356], ["C", "2a", 0.2282, 0.1412, 0.7221], ["O", "2a", 0.0211, 0.2528, 0.3537], ["O", "2a", 0.0715, 0.8395, 0.4949], ["O", "2a", 0.0886, 0.9208, 0.0265], ["O", "2a", 0.0662, 0.3201, 0.1229], ["O", "2a", 0.1466, 0.5093, 0.4224], ["O", "2a", 0.1668, 0.5823, 0.0618], ["O", "2a", 0.2516, 0.3273, 0.9863], ["O", "2a", 0.2614, 0.2465, 0.4919], ["O", "2a", 0.363, 0.7016, 0.9027], ["O", "2a", 0.3782, 0.7918, 0.3722], ["O", "2a", 0.3679, 0.3876, 0.2614], ["O", "2a", 0.3813, 0.6253, 0.6015], ["O", "2a", 0.4407, 0.8473, 0.1373], ["S", "2a", 0.0894, 0.334, 0.4423], ["S", "2a", 0.0997, 0.4099, 0.0376], ["F", "2a", 0.4273, 0.0308, 0.9443], ["F", "2a", 0.4548, 0.9685, 0.5541]], "relaxed_in": "r²SCAN+rVV10", "before_relaxation": {"source": "a measured one from the Crystallography Open Database", "space_group": "P2_1", "cell": {"a": 6.774, "b": 8.159, "c": 14.366, "beta": 94.56}, "sites": [["N", "2a", 0.1375, 0, 0.2398], ["N", "2a", 0.2283, 0.9712, 0.7637], ["H", "2a", 0.0405, 0.4147, 0.6602], ["H", "2a", 0.0506, 0.2254, 0.8322], ["H", "2a", 0.0882, 0.6771, 0.2619], ["H", "2a", 0.1038, 0.9083, 0.7453], ["H", "2a", 0.1357, 0.1168, 0.2613], ["H", "2a", 0.1379, 0.9968, 0.1703], ["H", "2a", 0.1639, 0.4657, 0.7582], ["H", "2a", 0.1891, 0.1366, 0.6557], ["H", "2a", 0.2492, 0.9751, 0.8332], ["H", "2a", 0.2614, 0.9458, 0.2683], ["H", "2a", 0.3202, 0.4961, 0.2092], ["H", "2a", 0.3345, 0.2034, 0.7436], ["H", "2a", 0.3429, 0.9146, 0.7378], ["H", "2a", 0.3488, 0.4399, 0.3185], ["U", "2a", 0.3913, 0.7092, 0.4917], ["U", "2a", 0.3967, 0.743, 0.0165], ["C", "2a", 0.0392, 0.2294, 0.762], ["C", "2a", 0.041, 0.4109, 0.7307], ["C", "2a", 0.21, 0.1414, 0.7257], ["O", "2a", 0.0444, 0.269, 0.3513], ["O", "2a", 0.0797, 0.8335, 0.4998], ["O", "2a", 0.0825, 0.877, 0.0183], ["O", "2a", 0.0855, 0.2892, 0.1259], ["O", "2a", 0.1512, 0.513, 0.4339], ["O", "2a", 0.1665, 0.5467, 0.0591], ["O", "2a", 0.2588, 0.295, 0.984], ["O", "2a", 0.2612, 0.2471, 0.4954], ["O", "2a", 0.3615, 0.679, 0.8974], ["O", "2a", 0.3872, 0.785, 0.3752], ["O", "2a", 0.3883, 0.416, 0.254], ["O", "2a", 0.3925, 0.6331, 0.606], ["O", "2a", 0.4277, 0.809, 0.1361], ["S", "2a", 0.0944, 0.3391, 0.4433], ["S", "2a", 0.1082, 0.3745, 0.0393], ["F", "2a", 0.4286, 0.0014, 0.9503], ["F", "2a", 0.4529, 0.97, 0.5503]]}}, "values": {"formation_energy_eV_per_atom": -1.424, "energy_above_hull_meV_per_atom": 74, "cohesive_energy_eV_per_atom": 4.65, "band_gap_eV": 2.64, "gap_is_direct": true, "least_direct_gap_eV": 2.64, "density_g_per_cm3": 3.71, "volume_Å3_per_atom": 10.18, "magnetic_order": "none", "formation_energy_with_spin_orbit_eV_per_atom": -1.428, "band_gap_with_spin_orbit_eV": 2.27, "least_direct_gap_with_spin_orbit_eV": 2.28, "covalent_groups_of_non_metals_per_formula_unit": {"C3H12N2": 1, "H2O": 1, "SO4": 2}, "dimensions_of_bonding": 2, "is_polar": true, "nearest_neighbours_Å": {"H–O": 0.97, "N–H": 1.02, "H–C": 1.09, "O–S": 1.46, "U–O": 1.76, "H–F": 2.12, "U–F": 2.3}, "neighbours": {"N1 and N2": "3 H at 1.02 to 1.05 Å and 1 C at 1.49 to 1.50 Å", "H1, H2, H3, H7, H8 and H12": "1 C at 1.09 Å", "H4 and H5": "1 N at 1.03 Å, facing 1 O at 1.82 to 1.91 Å (N–H···O 143 to 173°)", "H6 and H10": "1 N at 1.03 Å, facing 1 O at 2.07 to 2.10 Å (N–H···O 143 to 157°)", "H9": "1 N at 1.02 Å, facing 1 F at 2.12 Å (N–H···F 132°)", "H11": "1 O at 0.98 Å, facing 1 O at 1.78 Å (O–H···O 173°)", "H13": "1 N at 1.05 Å, facing 1 O at 1.66 Å (N–H···O 170°)", "H14": "1 O at 0.97 Å, facing 1 O at 2.10 Å (O–H···O 166°)", "U1 and U2": "5 O (2 at 1.76 to 1.78 and 3 at 2.35 to 2.43 Å, the nearest two 177 to 179° apart) and 2 F at 2.30 to 2.33 Å", "C1": "2 H at 1.09 Å (108° apart) and 2 C at 1.52 Å (C–C–C 109°)", "C2 and C3": "2 H at 1.09 Å (108 to 109° apart), 1 N at 1.49 to 1.50 Å and 1 C at 1.52 Å (N–C–C 111°)", "O1 and O4": "1 S at 1.46 Å", "O2, O3, O5, O6, O7 and O8": "1 S at 1.48 to 1.49 Å and 1 U at 2.35 to 2.43 Å", "O9, O10, O12 and O13": "1 U at 1.76 to 1.78 Å", "O11": "2 H at 0.97 and 0.98 Å (106° apart)", "S1 and S2": "4 O at 1.46 to 1.49 Å", "F1": "1 H at 2.12 Å (bonded to another atom) and 2 U at 2.31 and 2.33 Å (U–F–U 135°)", "F2": "2 U at 2.30 and 2.33 Å (136° apart)"}, "lowest_mixture_of_other_formulas": [{"formula": "NH4HCO3", "space_group": "Pccn", "share_of_atoms": 0.526, "formation_energy_eV_per_atom": -0.965, "structure_is_from": "the Materials Project"}, {"formula": "U3O7F", "space_group": "Cmmm", "share_of_atoms": 0.158, "formation_energy_eV_per_atom": -3.571, "structure_is_by_analogy": true}, {"formula": "H2O", "space_group": "R-3", "share_of_atoms": 0.148, "formation_energy_eV_per_atom": -1.067, "structure_is_from": "the Materials Project"}, {"formula": "U3F12·H2O", "space_group": "Cm", "share_of_atoms": 0.057, "formation_energy_eV_per_atom": -3.551, "structure_is_from": "the Materials Project"}, {"formula": "S", "share_of_atoms": 0.053}, {"formula": "CO2", "space_group": "Pa-3", "share_of_atoms": 0.047, "formation_energy_eV_per_atom": -1.384, "structure_is_from": "the Materials Project"}, {"formula": "C", "share_of_atoms": 0.011}], "energy_above_that_mixture_meV_per_atom": 74}, "measured": ["The calculation began from the structure of COD 7008570 (Doran et al., Dalton Transactions, 2005, doi:10.1039/b504457j).", "Measured: volume 10.41 Å³/atom (150 K, diffraction)."], "notes_on_the_results": {"notes": ["Through its 5 O and 2 F, each U shares corners with 2 U and 3 S. Through its 4 O, each S shares corners with 3 U. That count leaves out N and C.", "The strongest bonds, judged by their lengths, form layers and separate C₃H₁₂N₂ and H₂O groups, and the shortest contact between those is H–O at 1.66 Å. Between atoms other than H it is N–O at 2.70 Å.", "Started from a learned potential's guess instead, DFT ends with 74 of the 76 atoms over 0.15 Å from the places that are given, by up to 2.18 Å for H, in a cell that is strained by up to 9%. That is 93 meV higher for all 76 atoms together.", "The formation energy is relative to N₂ molecules, H₂ molecules, α-U, graphite, O₂ molecules, orthorhombic S₈ and F₂ molecules.", "No moments survive from a start with parallel spins.", "The band gap is direct, at the zone-boundary point k = (0.5, 0, 0). The conduction bands are as low at the zone-boundary point k = (0, 0, 0.5), to within 0.01 eV. Here k is in the reciprocal axes of the conventional cell.", "Its band edges weren't searched for again with spin–orbit coupling, so its gap with that may be too wide."]}, "run_times": {"relaxation_and_ground_state": ["The learned potential PET-OMat, first guess at the structure, which DFT may not use (76 atoms): 51 s on 4 vCPUs (AMD EPYC).", "r²SCAN+rVV10 single point, 3 runs (76 atoms): from 22 s (12 k-points) to 36 s (18 k-points, spin-polarised) on 16 vCPUs (AMD EPYC), summing to 84 s.", "r²SCAN+rVV10 relaxation, unconverged (76 atoms, 12 k-points, 30 steps): 21 min on 16 vCPUs (AMD EPYC).", "r²SCAN+rVV10 relaxation, 5 runs (76 atoms): from 4.3 min (48 k-points, 2 steps) to 14 min (12 k-points, 26 steps) on 16 vCPUs (AMD EPYC), summing to 47 min.", "r²SCAN+rVV10 single point with band energies, 2 runs (76 atoms, 18 k-points): 42 s (bands at 23 k-points) and 53 s (bands at 60 k-points) on 16 vCPUs (AMD EPYC).", "r²SCAN+rVV10+SOC single point with band energies (76 atoms, 12 k-points, bands at 14 k-points): 78 s on 16 vCPUs (AMD EPYC).", "Together these used 19 vCPU-hours."]}}